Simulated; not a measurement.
{"material": "amorphous Al₆₀Sr₄₀ oxide", "nominal_atomic_percent": {"Al": 26.09, "O": 56.52, "Sr": 17.39}, "how_its_cells_were_made": "The learned potential PET-MAD-S 1.6 cooled 6 melts of about 100 atoms (starting temperature 3200 to 4000 K) at 71 to 88 K/ps, with its pressure corrected to DFT's, to 45% of their starting temperature, and then to 300 K in a few ps. VASP, in r²SCAN+rVV10 without spin, then relaxed each glass's atoms and volume at 0 K. Springs kept the hot anions from pairing. So fast a quench leaves more disorder than a real glass has, and the composition may really crystallise or unmix.", "cell": "Number 3 of 6. One cell's values scatter about the glass's.", "atoms_in_the_cell": {"Al": 26, "O": 56, "Sr": 17}, "structure": {"method": "A learned potential's quench, last relaxed in r²SCAN+rVV10 by our DFT code.", "cubic_cell_side_angstrom": 11.176, "positions_angstrom": {"Al": [[7.3, 10.74, 7.66], [2.45, 7.92, 5.12], [1.55, 6.79, 10.58], [6.41, 5.38, 7.36], [5.05, 2.17, 0.92], [4.71, 1.03, 7.75], [10.29, 0.27, 1.3], [4.41, 6.41, 9.22], [0.44, 3.82, 4.87], [5.37, 3.51, 9.35], [4.58, 10.56, 2.04], [10.15, 10.26, 6.47], [9.62, 4.69, 2.89], [7.18, 4.39, 4.57], [1.64, 9.56, 0.94], [7.94, 2.37, 2.56], [8.78, 7.44, 7.26], [3.63, 10.82, 4.95], [0.7, 10.13, 3.86], [3.43, 4.73, 0.48], [6.98, 8.42, 1.99], [7.26, 8.2, 9.82], [9.88, 5.94, 9.17], [0.22, 3.5, 7.94], [4.81, 6.18, 3.17], [0.59, 6.09, 6.77]], "O": [[9.34, 8.73, 6.3], [8.44, 8.79, 2.86], [3.97, 5.8, 1.71], [3.53, 6.69, 4.37], [4.42, 0.56, 0.7], [8.65, 7.5, 9.01], [1.83, 7.3, 6.62], [0.47, 10.41, 7.32], [0.15, 1.54, 0.63], [4.22, 2.63, 8.39], [4.76, 11.14, 3.67], [1.13, 8.43, 4.06], [3.02, 7.32, 9.74], [3.2, 9.57, 1.7], [7.09, 9.87, 9.25], [6.47, 1.12, 7.88], [4.44, 4.88, 10.18], [6.26, 2.0, 2.15], [1.2, 7.87, 0.77], [10.03, 4.1, 8.85], [6.52, 4.1, 6.17], [5.96, 7.48, 3.07], [0.41, 10.4, 2.1], [0.54, 5.58, 5.05], [3.88, 10.99, 8.69], [8.62, 5.26, 4.22], [1.71, 10.25, 10.51], [1.38, 4.75, 7.58], [3.52, 3.05, 1.05], [6.09, 9.86, 1.49], [9.23, 5.65, 10.77], [2.02, 0.05, 4.28], [1.76, 5.18, 0.18], [2.09, 3.14, 4.72], [0.86, 2.07, 8.67], [3.48, 9.24, 5.66], [6.72, 10.07, 6.16], [7.65, 2.64, 4.29], [5.7, 7.48, 9.6], [4.0, 0.93, 6.11], [8.57, 3.8, 1.77], [7.41, 7.81, 0.38], [9.53, 10.46, 0.08], [6.76, 4.45, 8.8], [5.63, 4.75, 3.77], [10.39, 6.1, 2.24], [8.87, 0.93, 2.18], [10.46, 10.66, 4.76], [4.75, 6.0, 7.54], [9.0, 0.13, 7.39], [10.84, 3.02, 6.27], [10.09, 6.27, 7.29], [6.01, 2.66, 10.74], [10.95, 3.55, 3.25], [0.18, 6.85, 9.55], [7.32, 6.71, 6.7]], "Sr": [[3.28, 4.79, 6.13], [4.4, 9.44, 10.51], [7.31, 0.24, 0.06], [7.11, 5.21, 0.19], [2.61, 1.39, 10.18], [8.02, 10.74, 4.16], [5.7, 8.1, 5.57], [1.56, 6.29, 2.62], [1.64, 1.95, 2.59], [9.87, 7.85, 0.57], [8.35, 2.72, 7.19], [2.22, 9.14, 8.14], [10.71, 3.88, 0.13], [1.49, 1.27, 6.41], [10.79, 0.1, 9.42], [5.17, 2.3, 4.4], [9.82, 7.41, 4.27]]}}, "density": {"method": "The volume that VASP's r²SCAN+rVV10 gave after the learned potential's quench.", "known_error": "It was 4% from the measured density (root mean square) in 45 oxide glasses and dense films.", "g_per_cm3": 3.67}, "thermal_conductivity": {"method": "Calculated by the harmonic theory of Allen and Feldman, in r²SCAN+rVV10 without spin, by our plane-wave PAW DFT code. That relaxed the cell's atoms again at its volume, to 0.003 eV/Å, and found its force constants by perturbation theory, at 500 eV and Γ. They were interpolated to 4×4×4 wavevectors, with the long-ranged forces of the Born charges. A mode's diffusivity sums its couplings to the others by the heat flux, and we gave that sum's delta function a Gaussian's standard deviation of 1.2 meV, which is four spacings of the lower half of the modes. The modes have Bose–Einstein statistics, and the structure is frozen at every temperature. Anharmonicity, the long free paths of sound waves, any electrons' heat and a film's interfaces are left out.", "known_error": "It usually reads low, and it failed its check on films. For about 55 bulk oxide glasses at room temperature, it gave a median 0.8 of the measured value, and 0.65 to 1.1 for eight in ten. About a quarter of those were measured as diffusivities, which we multiplied by our own heat capacities. For 19 oxide and nitride films the median was 0.8 too, but that range was 0.5 to 1.6, and it predicted the changes between one laboratory's films no better than assuming none. In–Zn and In–Ga–Zn oxides read 0.45 to 0.75, and no oxide of Hf or Zr could be checked. Other temperatures are nearly unchecked, and the cold values can be much lower still, as Si₃N₄'s was at 100 K.", "at_300_k_w_per_m_k": 0.813, "along_x_y_and_z_at_300_k_w_per_m_k": [0.819, 0.783, 0.838], "by_temperature_w_per_m_k": {"100 K": 0.415, "150 K": 0.573, "200 K": 0.681, "250 K": 0.758, "300 K": 0.813, "400 K": 0.883, "500 K": 0.923, "600 K": 0.948}}, "dielectric_response": {"method": "Perturbation theory in r²SCAN+rVV10 by our DFT code, on a shifted 2×2×2 mesh, with the ions' part from the harmonic modes at Γ. One soft mode can dominate that part in a cell.", "known_error": "These weren't themselves checked against measurements. In 356 oxide cells both constants were a median 2% above those of a method in VASP, whose static constant erred by about 25% against measured oxides. That one was 1.6 to 1.8 times too high for five of nine films with much La or Zr, and only 0.4 to 0.6 of the four highest measured constants, those of Nb₂O₅, SrTa₂O₆, LaLuO₃ and a bismuth borate.", "electronic_dielectric_constant": 2.86, "static_dielectric_constant": 9.32, "mean_born_charges_e": {"Al": 2.51, "O": -1.9, "Sr": 2.41}}, "run_times": ["r²SCAN+rVV10 relaxation, perturbation theory with a field and Allen–Feldman sums in our DFT code (99 atoms): 413 s on 16 vCPUs (AMD EPYC)."]}